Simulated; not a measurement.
{"formula": "SrSi2B2O8", "space_group": "Pnma", "property": "band gap under pressure", "method": {"name": "r²SCAN, from cells of slightly less and more volume with the shape and atoms relaxed, at 0 K", "program": "dft", "known_error": "In our tests of r²SCAN on nine mostly stiff crystals without moments, the gap's dE/d ln V was on average 1.0 eV from the measured one and its dE/dP 7 meV per GPa, though a soft crystal's error per GPa can be many times that."}, "notes": ["The remaining notes are on the crystal's structure and ground state.", "The gap in r²SCAN is typically 20 to 30% too narrow, by our tests."], "values": {"gap_slope_with_pressure_meV_per_GPa": 62.2, "gap_slope_with_log_volume_eV": -5.57, "least_direct_gap_slope_with_log_volume_eV": -5.61, "hydrostatic_bulk_modulus_GPa": 89.7}, "structure": {"cell": {"a": 8.154, "b": 7.93, "c": 8.94}, "sites": [["Sr", "4c", 0.1127, 0.25, 0.0786], ["Si", "8d", 0.0611, 0.059, 0.6914], ["B", "8d", 0.235, 0.0819, 0.4158], ["O", "4c", 0.3048, 0.25, 0.4124], ["O", "4c", 0.4924, 0.25, 0.8268], ["O", "8d", 0.0895, 0.0726, 0.3213], ["O", "8d", 0.1344, 0.0359, 0.8594], ["O", "8d", 0.2007, 0.0176, 0.568]], "relaxed_in": "r²SCAN", "starting_structure": "a measured one from the Crystallography Open Database"}, "ground_state": {"method": "r²SCAN", "program": "dft", "energy_above_hull_meV_per_atom": 0, "band_gap_eV": 6.27, "magnetic_order": "none"}, "notes_on_the_results": {"notes": ["With 2% less and more volume (steps of 0.02 in ln V), and the shape and atoms relaxed, the pressure changes by +1.69 and −1.90 GPa, which is a bulk modulus of 89.7 GPa. Each 1% of volume changes a by 0.66%, b by 0.07% and c by 0.27%.", "The r²SCAN gap changes by +113 meV when squeezed and by −110 meV when stretched, so dE/d ln V is −5.57 eV and dE/dP is 62.2 meV per GPa.", "The least direct gap changes by +115 meV when squeezed and by −110 meV when stretched, so its dE/d ln V is −5.61 eV and its dE/dP is 62.6 meV per GPa."]}, "run_times": {"this_property": ["r²SCAN relaxation in a fixed cell, 8 runs (52 atoms, 72 k-points): from 38 s (4 steps) to 63 s (6 steps) on 16 vCPUs (AMD EPYC), summing to 6.3 min.", "r²SCAN single point with band energies, 3 runs (52 atoms, 3×3×3 k-mesh, bands at 34 k-points): 21 to 27 s each on 16 vCPUs (AMD EPYC), summing to 74 s.", "Together these used 2.0 vCPU-hours."]}}